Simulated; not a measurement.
{"formula": "Sr3ScIn4", "space_group": "P4/mmm", "property": "optical response and colour of a metal", "method": {"name": "r²SCAN", "program": "dft", "known_error": "In our tests on 21 metals, its reflectance near 633 nm missed the measured one by 4 percentage points in the median, but by 19 to 28 in copper, TiN and AuAl₂, and in an earlier test by 38 in VN."}, "notes": ["The spectrum is that of independent particles, without local fields or spin–orbit coupling. The free electrons' damping isn't calculated, but taken as 0.1 eV. The transitions between bands are smeared by 0.1 eV, and their lifetimes, which would smooth peaks and dips, are left out.", "A reflectance is a flat surface's at normal incidence, and the colour is that of its mirror reflection in daylight. They and ε are means over polarisations. The film is free-standing and has that mean ε, and the sunlight is AM1.5G. The sphere is far smaller than the wavelength, and a value for a range is a mean over photon energy.", "The lowest plasmon is taken as the first energy at which ε₁ rises through zero with an ε₂ under 2, or under 5 if that zero is sharp. The strongest peak of energy loss can lie far higher. Over 8 eV ε₁ often grazes zero, so the plasmon can be many eV wide, and another zero could have counted. Its energy hasn't been tested against measurement."], "values": {"unscreened_plasma_energy_of_free_electrons_eV": 4.27, "least_unscreened_plasma_energy_over_polarisations_eV": 3.28, "polarisation_of_plasmon_and_onset": "across c", "lowest_plasmon_eV": 10.67, "interband_onset_eV": null, "reflectance_percent": {"450 nm": 55, "550 nm": 58, "633 nm": 59, "650 nm": 59}, "permittivity_at_633_nm": {"ε1": -6.1, "ε2": 15}, "interband_ε2": {"0.5 eV": 57, "0.75 eV": 39, "1 eV": 24, "1.25 eV": 19, "1.5 eV": 18, "2 eV": 14, "3 eV": 7.9, "5 eV": 4.8}, "plasmonic_quality_−ε1/ε2_at_633_nm": 0.42, "colour_CIELAB": {"L*": 80, "a*": 0, "b*": 3, "C*": 3}, "sunlight_absorbed_by_an_opaque_piece_percent": 39, "daylight_through_a_10_nm_film_percent": 32, "width_of_hyperbolic_range_eV": 0.0, "absorption_of_a_small_sphere_in_water_um2_per_um3": {"400 to 700 nm": 25, "700 to 1350 nm": 6.8}, "mean_interband_ε2_from_800_to_2500_nm": 28}, "structure": {"cell": {"a": 3.831, "c": 16.453}, "sites": [["Sr", "1a", 0, 0, 0], ["Sr", "2g", 0, 0, 0.2675], ["Sc", "1b", 0, 0, 0.5], ["In", "2h", 0.5, 0.5, 0.1346], ["In", "2h", 0.5, 0.5, 0.4044]], "relaxed_in": "r²SCAN", "starting_structure": "a calculated one from the Alexandria database"}, "ground_state": {"method": "r²SCAN", "program": "dft", "energy_above_hull_meV_per_atom": 45, "magnetic_order": "none"}, "notes_on_the_results": {"notes": ["The free electrons' plasma energy is 4.27 eV (4.7 across c and 3.3 along c). The plasmon is given for light polarised across c, where the crystal conducts best. With the transitions between bands, the lowest plasmon lies at 10.67 eV, where that polarisation's ε₁ rises through zero and ε₂, with the free electrons' part, is 0.34.", "For light polarised across c, the ε₂ of the transitions between bands is already over 1 at 0.3 eV, the lowest energy that is looked at, so no onset is given. A clear window, in which it stays under 1 just above the plasmon, is looked for only where the plasmon lies under 5 eV.", "At 633 nm, depending on the polarisation, it reflects 58% across c and 61% along c, a contrast of 3 points.", "The absorption of a small sphere of it in water has no strong, clear peak between 0.5 and 5 eV, but rises to 103 μm² per μm³ by 5 eV. The sphere's plasmon needs ε₁ near −3.5 and a small ε₂.", "From 3.84 eV to 4.04 eV, ε₁ is negative for one polarisation and positive for another. But to count as hyperbolic it has to be larger in size than ε₂ in both, and no such range is 0.05 eV wide. Within that stretch it comes nearest at 3.92 eV, where ε is −3.2 + 5.2i across c and 0.32 + 5.9i along c."]}, "run_times": {"this_property": ["r²SCAN single point with independent-particle optics (8 atoms, 256 k-points, 128-point k-mesh for the optics, 136 bands, k·p interpolation between the k-points): 71 s on 4 vCPUs (AMD EPYC)."]}}